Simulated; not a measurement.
{"material": "amorphous Fe₆₈B₁₆Si₁₆", "nominal_atomic_percent": {"B": 16.0, "Fe": 68.0, "Si": 16.0}, "how_its_cells_were_made": "The learned potential PET-OMat-S 1.0 cooled 4 melts of about 100 atoms (starting temperature 2300 to 2600 K) at 62 to 73 K/ps, with its pressure corrected to DFT's, to 45% of their starting temperature, and then to 300 K in a few ps. VASP, in r²SCAN at one k-point, with collinear spin from a ferromagnetic start, then relaxed each glass's atoms and volume at 0 K. So fast a quench leaves more disorder than a real glass has, and the composition may really crystallise or unmix.", "cell": "Number 1 of 4. One cell's values scatter about the glass's.", "atoms_in_the_cell": {"B": 16, "Fe": 68, "Si": 16}, "structure": {"method": "A learned potential's quench, relaxed in r²SCAN by VASP.", "cubic_cell_side_angstrom": 10.238, "positions_angstrom": {"B": [[7.91, 4.81, 4.86], [4.33, 3.17, 3.6], [5.79, 3.93, 8.64], [1.69, 7.6, 7.94], [0.42, 0.01, 9.08], [0.61, 5.61, 5.89], [2.66, 0.5, 2.24], [5.68, 1.29, 9.89], [8.75, 5.19, 8.8], [9.36, 0.27, 7.84], [7.16, 2.4, 6.7], [1.91, 4.94, 4.82], [9.69, 8.44, 1.28], [4.96, 0.32, 5.36], [2.57, 2.64, 10.07], [1.83, 8.27, 3.86]], "Fe": [[7.93, 2.68, 4.76], [2.45, 6.97, 2.07], [10.07, 8.56, 7.8], [9.37, 9.98, 5.65], [3.52, 5.1, 3.16], [5.4, 8.45, 5.4], [5.73, 7.13, 3.34], [1.26, 3.53, 6.5], [0.86, 8.27, 10.02], [1.29, 8.14, 5.95], [2.41, 9.5, 8.4], [3.87, 1.15, 3.79], [3.29, 1.45, 6.34], [2.69, 6.82, 9.5], [7.18, 0.5, 0.99], [4.95, 9.89, 7.36], [9.88, 8.61, 3.61], [9.94, 4.3, 4.34], [0.82, 1.68, 2.59], [7.85, 8.5, 2.03], [4.73, 6.82, 0.98], [9.26, 2.13, 6.94], [1.48, 1.93, 8.42], [5.97, 7.27, 7.73], [0.36, 6.08, 7.96], [6.86, 2.88, 0.3], [3.25, 9.11, 0.65], [6.06, 10.11, 3.57], [8.86, 4.39, 0.49], [7.85, 4.29, 2.76], [3.72, 8.97, 3.09], [2.18, 2.91, 4.21], [0.85, 6.49, 3.96], [4.51, 3.18, 10.04], [4.45, 5.54, 8.55], [8.49, 0.58, 3.46], [2.18, 4.34, 8.98], [1.2, 4.5, 2.37], [6.77, 5.51, 9.43], [8.96, 4.69, 6.63], [9.88, 6.5, 1.94], [9.25, 1.71, 9.57], [5.45, 4.45, 1.78], [7.78, 3.41, 8.38], [8.71, 9.38, 9.63], [1.81, 0.76, 0.32], [6.96, 0.52, 5.87], [9.38, 7.17, 5.75], [1.32, 9.13, 2.05], [6.28, 4.35, 6.62], [1.09, 0.42, 6.67], [8.3, 6.49, 3.64], [7.64, 8.97, 7.17], [2.5, 5.68, 6.9], [7.06, 6.55, 5.67], [3.11, 2.73, 1.87], [0.69, 3.04, 0.55], [6.22, 2.28, 2.77], [6.83, 8.01, 9.92], [3.78, 4.2, 5.41], [5.58, 2.04, 7.98], [3.59, 7.76, 7.14], [9.79, 0.25, 1.17], [8.96, 6.91, 10.05], [3.21, 6.95, 4.66], [5.44, 2.37, 5.37], [4.61, 0.87, 1.36], [1.55, 0.1, 4.21]], "Si": [[0.08, 1.89, 4.88], [0.81, 5.62, 0.16], [7.27, 6.19, 1.45], [3.2, 9.41, 5.54], [4.84, 6.14, 6.05], [3.24, 4.96, 0.77], [4.55, 8.24, 9.2], [5.91, 4.56, 4.18], [7.33, 0.77, 8.54], [8.76, 2.34, 1.75], [10.18, 3.72, 8.58], [8.24, 6.88, 7.82], [5.55, 8.98, 1.52], [7.66, 8.64, 4.62], [3.7, 3.37, 7.55], [3.77, 1.0, 9.11]]}}, "density": {"method": "The volume that VASP's r²SCAN gave after the learned potential's quench.", "known_error": "Against 31 measured amorphous metals it was 3% high on average, and its root-mean-square error in a change was 9%.", "g_per_cm3": 6.84}}